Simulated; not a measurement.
{"material": "ZrNi₃ on AlN(10-10)", "family": "contacts to nitride semiconductors", "design": {"semiconductor": "AlN", "face": "(10-10)", "contact": "ZrNi3"}, "name": "ZrNi₃ on AlN(10-10)", "semiconductor": "AlN", "semiconductor_face": "(10-10)", "contact": "ZrNi3", "contact_structure": "relaxed from COD 1523228", "contact_space_group": "P6_3/mmc", "spin": "none, so any magnetic order is left out", "terminating_element": null, "segregated_element": null, "method": "Periodic cells of alternating semiconductor and contact, each with two interfaces and its own orientation of the contact, which takes the strain. The learned potential PET-MAD chose each cell's endings and arrangement. Our DFT code then relaxed all but the semiconductor's middle in r²SCAN (PAW, 480 eV). A barrier joins r²SCAN's Fermi level to the bulk's HSE06 band edges through the electrostatic potential in that middle, with spin–orbit coupling in the valence edge. It and the interface energy are means of the cell's two interfaces. The interface energy is against the bulk semiconductor and the strained contact, whose strain energy is the learned potential's, at the chemical potentials given, which are in the middle of any range that is left free, and against the pure element for any added atoms. That with no reservoir has each cell at the potentials that favour it least, of those that the two crystals allow. A relaxation has settled once its forces are under 0.12 eV/Å and the next step promises under 0.03 eV, or once they are under 0.35 eV/Å and two steps have gained under 0.03 eV.", "check_against_measurements": {"summary": "This method failed its comparison with measurements on such contacts. Against published electron barriers of 13 contacts on GaN and AlN, it was 1.16 eV off (root mean square), though studies of n-type and p-type layers differ by more than that among themselves. Within one study, the difference between two contacts was 1.00 eV off, which is worse than the 0.42 eV of predicting none. AlGaN₂, BN, most compounds and interface energies are unchecked. That comparison came before the search was made to favour stoichiometric faces, and a rerun of most of its cases was still worse than predicting none. The calculated gaps of GaN and AlN are 3.15 and 5.61 eV, against a measured 3.43 (Liu et al., MRS Proceedings) and 6.02 (Physical Review B 82, 075208, 2010). So these values are this method's, and aren't known to be a real contact's.", "properties": {}}, "notes": ["every interface is clean and at 0 K; the search lets the outer 3 to 4 Å of each crystal mix, which for a reactive metal can take up most or all of the contact, as that may be only 11 Å thick", "the search is short and can miss the lowest arrangement, and the barriers have no image lowering or band bending", "the k-mesh is shifted to leave out the zone's centre, so states at a band's very edge aren't sampled; a negative barrier means that the Fermi level lies in the band, and its size is rough", "VASP supplied the band edges' small steps from the k-mesh to the true extrema, and the spin–orbit shift", "in choosing the cells, any more or less N than a stoichiometric face has was priced at whichever end of the semiconductor's range of chemical potentials favours it least"], "electron_barrier_eV": 2.89, "hole_barrier_eV": 2.72, "hse06_band_gap_eV": 5.61, "interface_energy_J_per_m2": 1.55, "interface_energy_with_no_reservoir_J_per_m2": 2.09, "values_are": "means over the cells", "cells_without_a_result": 0, "barrier_standard_error_eV": 0.16, "barrier_standard_error_is": "from the 0.27 eV by which such a contact's cells usually scatter", "chemical_potentials_against_the_elements_eV": {"Al": -1.63, "N": -1.63, "Zr": -0.89, "Ni": -0.3}, "cells": [{"contact_face": "(10-11)", "contact_strains_percent": [-0.6, -5.6], "area_angstrom2": 61.8, "formula": "Al80N80Ni52Zr20", "electron_barrier_eV": 2.84, "hole_barrier_eV": 2.77, "interface_energy_J_per_m2": 1.44, "k_mesh": [6, 2, 1], "largest_force_eV_per_angstrom": 0.076, "relaxation_settled": true, "thickest_mixed_layer_angstrom": 0.0, "contact_atoms": 72, "contact_atoms_over_3.6_angstrom_from_the_semiconductors": 48, "structure_from_the_learned_potential": {"lattice_angstrom": [[0.0, 4.974, 0.0], [-12.424, 0.0, 0.0], [5.546, -2.489, 42.219]], "species": ["Zr", "Zr", "Ni", "Ni", "Ni", "Ni", "Ni", "Ni", "Ni", "Ni", "Ni", "Ni", "Ni", "Ni", "Zr", "Zr", "Zr", "Zr", "Al", "Al", "N", "Al", "N", "Al", "N", "N", "N", "N", "Al", "N", "Al", "N", "Al", "Al", "Al", "Al", "N", "Al", "N", "Al", "N", "N", "N", "N", "Al", "N", "N", "Al", "Al", "Al", "N", "N", "N", "N", "Al", "Al", "Al", "Al", "Al", "N", "Al", "N", "Al", "N", "Al", "N", "Al", "N", "Al", "N", "Al", "N", "Al", "N", "Al", "N", "Al", "N", "Al", "N", "Al", "N", "Al", "N", "Al", "N", "Al", "N", "Al", "N", "Al", "N", "Al", "N", "Al", "N", "Al", "N", "Al", "N", "Al", "N", "Al", "N", "Al", "N", "Al", "N", "Al", "N", "Al", "N", "Al", "N", "Al", "N", "Al", "N", "Al", "N", "Al", "N", "Al", "N", "Al", "N", "Al", "N", "Al", "N", "Al", "N", "Al", "N", "Al", "N", "Al", "N", "Al", "Al", "Al", "Al", "N", "N", "N", "N", "Al", "Al", "Al", "N", "N", "Al", "N", "N", "N", "N", "Al", "N", "Al", "Al", "N", "Al", "Al", "Al", "N", "Al", "N", "Al", "N", "N", "N", "N", "Al", "N", "Al", "N", "Al", "Al", "Zr", "Zr", "Zr", "Zr", "Ni", "Ni", "Ni", "Ni", "Ni", "Ni", "Ni", "Ni", "Ni", "Ni", "Ni", "Ni", "Zr", "Zr", "Ni", "Ni", "Ni", "Ni", "Zr", "Zr", "Ni", "Ni", "Ni", "Ni", "Ni", "Ni", "Ni", "Ni", "Zr", "Zr", "Ni", "Ni", "Ni", "Ni", "Zr", "Zr", "Ni", "Ni", "Ni", "Ni", "Ni", "Ni", "Ni", "Ni", "Zr", "Zr", "Ni", "Ni", "Ni", "Ni"], "cartesian_positions_angstrom": [[-1.497, 2.824, -17.679], [-7.712, 0.339, -17.673], [-9.744, 4.024, -16.622], [-3.501, 4.121, -16.562], [-9.752, 1.619, -16.582], [-3.504, 1.524, -16.531], [-12.285, 4.03, -16.086], [-12.28, 1.643, -16.073], [-6.152, 4.001, -16.061], [-6.135, 1.621, -16.04], [-8.07, 2.811, -15.093], [-1.926, 2.87, -15.013], [-4.432, 2.847, -14.801], [-10.646, 2.872, -14.784], [-1.583, 0.346, -14.461], [-7.79, 0.279, -14.326], [-10.862, 0.33, -14.269], [-4.635, 0.298, -14.227], [-0.039, 2.575, -13.177], [-6.21, 2.558, -13.16], [-0.066, 0.64, -13.0], [-9.277, 2.51, -12.968], [-6.258, 0.629, -12.954], [-3.075, 2.501, -12.942], [-3.05, 0.61, -12.907], [-9.29, 0.612, -12.897], [-0.012, 3.095, -11.31], [-6.219, 3.087, -11.294], [-0.019, 4.996, -11.228], [-9.309, 3.092, -11.202], [-6.222, 4.984, -11.19], [-3.101, 3.095, -11.185], [-3.094, 4.984, -11.16], [-9.316, 4.98, -11.151], [-10.892, 2.492, -10.34], [-4.675, 2.489, -10.323], [-10.89, 0.598, -10.317], [-7.749, 2.488, -10.314], [-4.667, 0.595, -10.306], [-1.534, 2.493, -10.314], [-1.541, 0.602, -10.293], [-7.76, 0.598, -10.289], [-10.88, 3.084, -8.551], [-4.667, 3.084, -8.54], [-10.88, 4.984, -8.512], [-7.759, 3.084, -8.534], [-1.545, 3.086, -8.533], [-4.662, 4.983, -8.504], [-1.547, 4.984, -8.5], [-7.763, 4.982, -8.494], [-9.324, 0.598, -7.626], [-3.107, 0.598, -7.624], [-12.423, 0.6, -7.616], [-6.211, 0.598, -7.615], [-9.322, 2.498, -7.631], [-3.106, 2.498, -7.628], [-12.422, 2.497, -7.619], [-6.212, 2.496, -7.616], [-6.211, 0.012, -5.818], [-6.212, 3.088, -5.833], [-3.106, 0.013, -5.824], [-3.106, 3.087, -5.84], [0.001, 0.013, -5.82], [0.001, 3.088, -5.835], [-9.319, 0.013, -5.825], [-9.319, 3.087, -5.842], [-7.765, 2.501, -4.931], [-7.765, 0.602, -4.931], [-4.659, 2.501, -4.931], [-4.659, 0.602, -4.931], [-1.553, 2.501, -4.931], [-1.553, 0.602, -4.931], [-10.871, 2.501, -4.931], [-10.871, 0.602, -4.931], [-4.659, 0.014, -3.138], [-4.659, 3.089, -3.138], [-1.553, 0.014, -3.138], [-1.553, 3.089, -3.138], [-10.871, 0.014, -3.138], [-10.871, 3.089, -3.138], [-7.765, 0.014, -3.138], [-7.765, 3.089, -3.138], [-6.212, 2.501, -2.242], [-6.212, 0.602, -2.242], [-3.106, 2.501, -2.242], [-3.106, 0.602, -2.242], [0.0, 2.501, -2.242], [0.0, 0.602, -2.242], [-9.318, 2.501, -2.242], [-9.318, 0.602, -2.242], [-3.106, 0.014, -0.448], [-3.106, 3.089, -0.448], [0.0, 0.014, -0.448], [0.0, 3.089, -0.448], [-9.318, 0.014, -0.448], [-9.318, 3.089, -0.448], [-6.212, 0.014, -0.448], [-6.212, 3.089, -0.448], [-4.659, 2.501, 0.448], [-4.659, 0.602, 0.448], [-1.553, 2.501, 0.448], [-1.553, 0.602, 0.448], [-10.871, 2.501, 0.448], [-10.871, 0.602, 0.448], [-7.765, 2.501, 0.448], [-7.765, 0.602, 0.448], [-1.553, 0.014, 2.242], [-1.553, 3.089, 2.242], [-10.871, 0.014, 2.242], [-10.871, 3.089, 2.242], [-7.765, 0.014, 2.242], [-7.765, 3.089, 2.242], [-4.659, 0.014, 2.242], [-4.659, 3.089, 2.242], [-3.106, 2.501, 3.138], [-3.106, 0.602, 3.138], [0.0, 2.501, 3.138], [0.0, 0.602, 3.138], [-9.318, 2.501, 3.138], [-9.318, 0.602, 3.138], [-6.212, 2.501, 3.138], [-6.212, 0.602, 3.138], [0.0, 0.014, 4.931], [0.0, 3.089, 4.931], [-9.318, 0.014, 4.931], [-9.318, 3.089, 4.931], [-6.212, 0.014, 4.931], [-6.212, 3.089, 4.931], [-3.106, 0.014, 4.931], [-3.106, 3.089, 4.931], [-1.553, 2.5, 5.818], [-1.554, 0.602, 5.833], [-10.869, 2.501, 5.825], [-10.87, 0.601, 5.842], [-7.765, 2.5, 5.82], [-7.766, 0.602, 5.835], [-4.658, 2.501, 5.824], [-4.659, 0.601, 5.84], [-1.553, 4.985, 7.616], [-7.766, 4.986, 7.618], [-4.658, 4.987, 7.628], [-10.866, 4.986, 7.631], [-1.553, 3.087, 7.615], [-7.766, 3.088, 7.615], [-4.658, 3.087, 7.624], [-10.865, 3.086, 7.626], [-0.002, 2.498, 8.494], [-6.217, 2.5, 8.499], [-3.102, 2.499, 8.504], [-6.22, 0.602, 8.533], [-0.006, 0.6, 8.534], [-9.308, 2.5, 8.512], [-3.098, 0.6, 8.54], [-9.309, 0.6, 8.55], [-0.005, 3.087, 10.288], [-6.223, 3.092, 10.292], [-6.231, 4.983, 10.314], [-3.096, 3.085, 10.306], [-0.015, 4.978, 10.314], [-3.089, 4.979, 10.323], [-9.298, 3.087, 10.316], [-9.296, 4.982, 10.339], [-10.872, 2.497, 11.15], [-4.67, 2.5, 11.158], [-4.664, 0.612, 11.185], [-1.542, 2.5, 11.19], [-10.88, 0.61, 11.201], [-7.746, 2.512, 11.227], [-1.546, 0.604, 11.295], [-7.754, 0.612, 11.309], [-10.898, 3.105, 12.896], [-4.714, 3.102, 12.904], [-4.695, 4.992, 12.941], [-1.506, 3.122, 12.953], [-10.913, 5.002, 12.967], [-7.7, 3.134, 12.997], [-1.554, 0.077, 13.163], [-7.726, 0.094, 13.177], [-3.129, 2.788, 14.224], [-9.326, 2.819, 14.266], [-12.397, 2.771, 14.324], [-6.182, 2.837, 14.455], [-9.549, 0.386, 14.782], [-3.344, 0.363, 14.801], [-5.846, 0.388, 15.012], [-12.126, 0.328, 15.091], [-1.637, 4.108, 16.038], [-1.62, 1.517, 16.058], [-7.916, 4.132, 16.071], [-7.907, 1.544, 16.082], [-4.27, 4.012, 16.529], [-10.448, 4.106, 16.578], [-4.275, 1.638, 16.562], [-10.454, 1.539, 16.619], [-0.062, 2.826, 17.672], [-6.277, 0.337, 17.681], [-6.177, 2.828, 17.6], [-12.359, 0.337, 17.655], [-8.931, 0.341, 18.132], [-2.728, 2.824, 17.997], [-8.81, 2.83, 18.188], [-2.616, 0.335, 18.195], [-10.867, 4.129, 19.231], [-4.658, 1.654, 19.186], [-10.866, 1.522, 19.234], [-4.655, 3.998, 19.184], [-7.111, 4.003, 19.811], [-0.888, 1.516, 19.808], [-7.113, 1.648, 19.811], [-0.887, 4.135, 19.807], [-9.172, 0.337, 20.841], [-2.951, 2.824, 20.789], [-9.077, 2.824, 20.917], [-2.854, 0.337, 20.898], [-11.8, 0.338, 21.318], [-5.579, 2.824, 21.3], [-11.702, 2.825, 21.43], [-5.482, 0.338, 21.377], [-1.344, 4.134, 22.41], [-7.543, 1.647, 22.406], [-1.342, 1.515, 22.41], [-7.543, 4.003, 22.406], [-9.998, 3.996, 23.034], [-3.786, 1.52, 22.983], [-9.997, 1.652, 23.033], [-3.788, 4.127, 22.985], [-12.035, 0.332, 24.023], [-5.841, 2.826, 24.03], [-11.927, 2.82, 24.224], [-5.724, 0.337, 24.082], [-2.295, 0.333, 24.56], [-8.477, 2.825, 24.617]]}, "structure_relaxed_in_r2scan": {"lattice_angstrom": [[0.0, 4.974, 0.0], [-12.424, 0.0, 0.0], [5.546, -2.498, 42.239]], "species": ["Zr", "Zr", "Ni", "Ni", "Ni", "Ni", "Ni", "Ni", "Ni", "Ni", "Ni", "Ni", "Ni", "Ni", "Zr", "Zr", "Zr", "Zr", "Al", "Al", "N", "Al", "N", "Al", "N", "N", "N", "N", "Al", "N", "Al", "N", "Al", "Al", "Al", "Al", "N", "Al", "N", "Al", "N", "N", "N", "N", "Al", "N", "N", "Al", "Al", "Al", "N", "N", "N", "N", "Al", "Al", "Al", "Al", "Al", "N", "Al", "N", "Al", "N", "Al", "N", "Al", "N", "Al", "N", "Al", "N", "Al", "N", "Al", "N", "Al", "N", "Al", "N", "Al", "N", "Al", "N", "Al", "N", "Al", "N", "Al", "N", "Al", "N", "Al", "N", "Al", "N", "Al", "N", "Al", "N", "Al", "N", "Al", "N", "Al", "N", "Al", "N", "Al", "N", "Al", "N", "Al", "N", "Al", "N", "Al", "N", "Al", "N", "Al", "N", "Al", "N", "Al", "N", "Al", "N", "Al", "N", "Al", "N", "Al", "N", "Al", "N", "Al", "N", "Al", "Al", "Al", "Al", "N", "N", "N", "N", "Al", "Al", "Al", "N", "N", "Al", "N", "N", "N", "N", "Al", "N", "Al", "Al", "N", "Al", "Al", "Al", "N", "Al", "N", "Al", "N", "N", "N", "N", "Al", "N", "Al", "N", "Al", "Al", "Zr", "Zr", "Zr", "Zr", "Ni", "Ni", "Ni", "Ni", "Ni", "Ni", "Ni", "Ni", "Ni", "Ni", "Ni", "Ni", "Zr", "Zr", "Ni", "Ni", "Ni", "Ni", "Zr", "Zr", "Ni", "Ni", "Ni", "Ni", "Ni", "Ni", "Ni", "Ni", "Zr", "Zr", "Ni", "Ni", "Ni", "Ni", "Zr", "Zr", "Ni", "Ni", "Ni", "Ni", "Ni", "Ni", "Ni", "Ni", "Zr", "Zr", "Ni", "Ni", "Ni", "Ni"], "cartesian_positions_angstrom": [[-1.489, 2.842, -17.677], [-7.711, 0.357, -17.649], [-9.73, 4.029, -16.628], [-3.479, 4.15, -16.567], [-9.726, 1.638, -16.581], [-3.482, 1.54, -16.535], [-12.264, 4.061, -16.088], [-12.249, 1.666, -16.074], [-6.134, 4.034, -16.052], [-6.127, 1.654, -16.032], [-8.082, 2.847, -15.086], [-1.897, 2.903, -14.997], [-4.42, 2.868, -14.784], [-10.635, 2.89, -14.77], [-1.572, 0.378, -14.51], [-7.791, 0.312, -14.33], [-10.863, 0.342, -14.256], [-4.63, 0.313, -14.228], [-0.042, 2.589, -13.179], [-6.205, 2.581, -13.161], [-0.069, 0.634, -12.997], [-9.286, 2.538, -12.968], [-6.261, 0.633, -12.951], [-3.058, 2.521, -12.954], [-3.05, 0.622, -12.914], [-9.279, 0.63, -12.888], [-0.013, 3.096, -11.29], [-6.222, 3.09, -11.278], [-0.021, 4.993, -11.24], [-9.309, 3.098, -11.186], [-6.223, 4.984, -11.199], [-3.1, 3.096, -11.181], [-3.094, 4.984, -11.178], [-9.316, 4.983, -11.155], [-10.896, 2.498, -10.349], [-4.675, 2.494, -10.338], [-10.892, 0.602, -10.312], [-7.749, 2.493, -10.322], [-4.667, 0.599, -10.305], [-1.534, 2.496, -10.326], [-1.544, 0.605, -10.291], [-7.758, 0.602, -10.281], [-10.88, 3.086, -8.541], [-4.667, 3.085, -8.534], [-10.882, 4.988, -8.523], [-7.759, 3.087, -8.523], [-1.546, 3.088, -8.526], [-4.662, 4.986, -8.517], [-1.548, 4.987, -8.512], [-7.762, 4.985, -8.502], [-9.325, 0.6, -7.622], [-3.107, 0.6, -7.622], [-12.424, 0.603, -7.612], [-6.21, 0.601, -7.611], [-9.323, 2.5, -7.637], [-3.107, 2.5, -7.636], [-12.423, 2.5, -7.624], [-6.211, 2.499, -7.622], [-6.211, 0.013, -5.825], [-6.211, 3.088, -5.826], [-3.106, 0.014, -5.831], [-3.106, 3.087, -5.834], [0.0, 0.014, -5.826], [0.001, 3.089, -5.828], [-9.32, 0.014, -5.831], [-9.319, 3.087, -5.835], [-7.765, 2.501, -4.931], [-7.765, 0.602, -4.931], [-4.659, 2.501, -4.931], [-4.659, 0.602, -4.931], [-1.553, 2.501, -4.931], [-1.553, 0.602, -4.931], [-10.871, 2.501, -4.931], [-10.871, 0.602, -4.931], [-4.659, 0.014, -3.138], [-4.659, 3.089, -3.138], [-1.553, 0.014, -3.138], [-1.553, 3.089, -3.138], [-10.871, 0.014, -3.138], [-10.871, 3.089, -3.138], [-7.765, 0.014, -3.138], [-7.765, 3.089, -3.138], [-6.212, 2.501, -2.242], [-6.212, 0.602, -2.242], [-3.106, 2.501, -2.242], [-3.106, 0.602, -2.242], [0.0, 2.501, -2.242], [0.0, 0.602, -2.242], [-9.318, 2.501, -2.242], [-9.318, 0.602, -2.242], [-3.106, 0.014, -0.448], [-3.106, 3.089, -0.448], [0.0, 0.014, -0.448], [0.0, 3.089, -0.448], [-9.318, 0.014, -0.448], [-9.318, 3.089, -0.448], [-6.212, 0.014, -0.448], [-6.212, 3.089, -0.448], [-4.659, 2.501, 0.448], [-4.659, 0.602, 0.448], [-1.553, 2.501, 0.448], [-1.553, 0.602, 0.448], [-10.871, 2.501, 0.448], [-10.871, 0.602, 0.448], [-7.765, 2.501, 0.448], [-7.765, 0.602, 0.448], [-1.553, 0.014, 2.242], [-1.553, 3.089, 2.242], [-10.871, 0.014, 2.242], [-10.871, 3.089, 2.242], [-7.765, 0.014, 2.242], [-7.765, 3.089, 2.242], [-4.659, 0.014, 2.242], [-4.659, 3.089, 2.242], [-3.106, 2.501, 3.138], [-3.106, 0.602, 3.138], [0.0, 2.501, 3.138], [0.0, 0.602, 3.138], [-9.318, 2.501, 3.138], [-9.318, 0.602, 3.138], [-6.212, 2.501, 3.138], [-6.212, 0.602, 3.138], [0.0, 0.014, 4.931], [0.0, 3.089, 4.931], [-9.318, 0.014, 4.931], [-9.318, 3.089, 4.931], [-6.212, 0.014, 4.931], [-6.212, 3.089, 4.931], [-3.106, 0.014, 4.931], [-3.106, 3.089, 4.931], [-1.554, 2.499, 5.824], [-1.554, 0.602, 5.826], [-10.869, 2.5, 5.83], [-10.87, 0.6, 5.835], [-7.765, 2.5, 5.826], [-7.766, 0.602, 5.828], [-4.659, 2.5, 5.83], [-4.658, 0.6, 5.834], [-1.555, 4.984, 7.621], [-7.766, 4.986, 7.624], [-4.659, 4.986, 7.635], [-10.867, 4.986, 7.636], [-1.556, 3.087, 7.61], [-7.766, 3.088, 7.612], [-4.659, 3.086, 7.621], [-10.865, 3.086, 7.622], [-0.004, 2.497, 8.502], [-6.218, 2.499, 8.512], [-3.104, 2.498, 8.517], [-6.22, 0.6, 8.525], [-0.007, 0.599, 8.523], [-9.308, 2.5, 8.522], [-3.099, 0.598, 8.534], [-9.31, 0.599, 8.54], [-0.009, 3.087, 10.28], [-6.223, 3.09, 10.291], [-6.233, 4.981, 10.325], [-3.1, 3.084, 10.305], [-0.018, 4.978, 10.321], [-3.092, 4.979, 10.338], [-9.299, 3.087, 10.311], [-9.295, 4.982, 10.348], [-10.875, 2.494, 11.154], [-4.673, 2.495, 11.177], [-4.667, 0.607, 11.18], [-1.544, 2.495, 11.198], [-10.881, 0.609, 11.185], [-7.746, 2.504, 11.239], [-1.545, 0.602, 11.277], [-7.754, 0.607, 11.289], [-10.913, 3.114, 12.887], [-4.718, 3.106, 12.914], [-4.71, 5.004, 12.953], [-1.508, 3.117, 12.95], [-10.906, 5.022, 12.966], [-7.7, 3.118, 12.996], [-1.563, 0.091, 13.16], [-7.727, 0.1, 13.178], [-3.138, 2.796, 14.227], [-9.329, 2.824, 14.254], [-12.401, 2.795, 14.329], [-6.197, 2.861, 14.509], [-9.558, 0.398, 14.768], [-3.349, 0.376, 14.783], [-5.872, 0.412, 14.995], [-12.11, 0.357, 15.084], [-1.641, 4.135, 16.03], [-1.635, 1.541, 16.05], [-7.944, 4.147, 16.072], [-7.928, 1.569, 16.086], [-4.288, 4.02, 16.533], [-10.468, 4.118, 16.578], [-4.291, 1.657, 16.566], [-10.463, 1.536, 16.627], [-0.058, 2.836, 17.648], [-6.28, 0.347, 17.676], [-6.18, 2.838, 17.626], [-12.373, 0.345, 17.677], [-8.93, 0.35, 18.149], [-2.712, 2.836, 17.985], [-8.808, 2.841, 18.201], [-2.623, 0.347, 18.212], [-10.878, 4.133, 19.238], [-4.657, 1.654, 19.201], [-10.879, 1.537, 19.241], [-4.656, 4.012, 19.193], [-7.104, 4.013, 19.822], [-0.885, 1.532, 19.814], [-7.106, 1.654, 19.823], [-0.884, 4.137, 19.812], [-9.178, 0.346, 20.834], [-2.957, 2.834, 20.786], [-9.072, 2.833, 20.921], [-2.847, 0.348, 20.902], [-11.801, 0.347, 21.335], [-5.576, 2.833, 21.316], [-11.691, 2.834, 21.451], [-5.47, 0.346, 21.402], [-1.341, 4.136, 22.425], [-7.542, 1.653, 22.414], [-1.339, 1.531, 22.423], [-7.544, 4.012, 22.415], [-9.992, 4.01, 23.044], [-3.769, 1.535, 22.996], [-9.991, 1.652, 23.036], [-3.77, 4.131, 22.999], [-12.025, 0.344, 24.025], [-5.84, 2.838, 24.036], [-11.936, 2.832, 24.252], [-5.718, 0.346, 24.088], [-2.275, 0.342, 24.56], [-8.468, 2.834, 24.61]]}}, {"contact_face": "(0001)", "contact_strains_percent": [2.1, -5.6], "area_angstrom2": 46.3, "formula": "Al53N53Ni47Zr18", "electron_barrier_eV": 2.72, "hole_barrier_eV": 2.88, "interface_energy_J_per_m2": 1.85, "rough_electron_barriers_at_the_semiconductors_upper_and_lower_faces_from_the_field_in_its_middle_eV": [2.5, 2.95], "k_mesh": [6, 4, 1], "largest_force_eV_per_angstrom": 0.078, "relaxation_settled": true, "thickest_mixed_layer_angstrom": 0.0, "contact_atoms": 65, "contact_atoms_over_3.6_angstrom_from_the_semiconductors": 50, "structure_from_the_learned_potential": {"lattice_angstrom": [[0.0, 4.974, 0.0], [-9.318, 0.0, 0.0], [-3.572, -0.652, 42.383]], "species": ["Zr", "Zr", "Ni", "Ni", "Ni", "Ni", "Ni", "Ni", "Ni", "Ni", "Ni", "Ni", "Ni", "Ni", "Zr", "Zr", "Ni", "Zr", "Al", "Al", "N", "N", "N", "Al", "N", "N", "Al", "Al", "Al", "N", "Al", "Al", "N", "N", "N", "N", "N", "Al", "Al", "Al", "Al", "N", "Al", "N", "Al", "N", "Al", "N", "Al", "N", "Al", "N", "Al", "N", "Al", "N", "Al", "N", "Al", "N", "Al", "N", "Al", "N", "Al", "N", "Al", "N", "Al", "N", "Al", "N", "Al", "N", "Al", "N", "Al", "N", "Al", "N", "Al", "N", "Al", "N", "Al", "N", "Al", "N", "Al", "N", "Al", "N", "Al", "N", "Al", "N", "Al", "N", "Al", "N", "Al", "Al", "Al", "N", "N", "N", "N", "N", "N", "Al", "Al", "Al", "Al", "Al", "Al", "N", "N", "N", "N", "Al", "N", "N", "Al", "Al", "Zr", "Zr", "Zr", "Ni", "Ni", "Ni", "Ni", "Ni", "Ni", "Ni", "Ni", "Ni", "Ni", "Zr", "Zr", "Ni", "Ni", "Ni", "Ni", "Ni", "Ni", "Zr", "Zr", "Ni", "Ni", "Ni", "Ni", "Ni", "Ni", "Zr", "Zr", "Ni", "Ni", "Ni", "Ni", "Ni", "Ni", "Zr", "Zr", "Ni", "Ni", "Ni", "Ni", "Ni", "Ni", "Zr", "Zr"], "cartesian_positions_angstrom": [[-3.866, 2.809, -16.049], [-8.546, 0.318, -15.932], [-3.798, 0.325, -15.918], [-1.556, 1.52, -15.869], [-1.545, 4.088, -15.863], [-6.172, 4.023, -15.831], [-6.176, 1.586, -15.831], [-8.369, 2.803, -15.802], [-3.026, 4.105, -13.938], [-3.024, 1.526, -13.922], [-5.335, 0.319, -13.848], [-7.658, 4.135, -13.818], [-7.664, 1.478, -13.798], [-0.781, 0.335, -13.749], [-0.591, 2.818, -13.352], [-5.487, 2.806, -13.183], [-3.092, 2.848, -12.004], [-3.115, 0.331, -11.54], [-9.285, 4.993, -11.33], [-6.248, 5.008, -11.323], [-0.016, 3.096, -11.246], [-6.2, 3.107, -11.202], [-7.769, 0.608, -10.389], [-7.777, 2.499, -10.379], [-1.444, 0.608, -10.282], [-4.77, 0.614, -10.273], [-1.505, 2.507, -10.276], [-4.683, 2.513, -10.254], [-7.766, 4.986, -8.557], [-7.769, 3.082, -8.568], [-1.536, 4.983, -8.501], [-4.678, 4.986, -8.491], [-1.552, 3.09, -8.508], [-4.658, 3.094, -8.494], [-3.105, 0.6, -7.632], [-9.303, 0.599, -7.626], [-6.231, 0.601, -7.624], [-9.302, 2.496, -7.621], [-6.233, 2.497, -7.62], [-3.102, 2.496, -7.608], [-6.217, 0.014, -5.823], [-6.215, 3.088, -5.836], [-3.105, 0.014, -5.82], [-3.105, 3.089, -5.83], [0.005, 0.014, -5.824], [0.002, 3.088, -5.837], [-7.765, 2.501, -4.931], [-7.765, 0.602, -4.931], [-4.659, 2.501, -4.931], [-4.659, 0.602, -4.931], [-1.553, 2.501, -4.931], [-1.553, 0.602, -4.931], [-4.659, 0.014, -3.138], [-4.659, 3.089, -3.138], [-1.553, 0.014, -3.138], [-1.553, 3.089, -3.138], [-7.765, 0.014, -3.138], [-7.765, 3.089, -3.138], [-6.212, 2.501, -2.242], [-6.212, 0.602, -2.242], [-3.106, 2.501, -2.242], [-3.106, 0.602, -2.242], [0.0, 2.501, -2.242], [0.0, 0.602, -2.242], [-3.106, 0.014, -0.448], [-3.106, 3.089, -0.448], [0.0, 0.014, -0.448], [0.0, 3.089, -0.448], [-6.212, 0.014, -0.448], [-6.212, 3.089, -0.448], [-4.659, 2.501, 0.448], [-4.659, 0.602, 0.448], [-1.553, 2.501, 0.448], [-1.553, 0.602, 0.448], [-7.765, 2.501, 0.448], [-7.765, 0.602, 0.448], [-1.553, 0.014, 2.242], [-1.553, 3.089, 2.242], [-7.765, 0.014, 2.242], [-7.765, 3.089, 2.242], [-4.659, 0.014, 2.242], [-4.659, 3.089, 2.242], [-3.106, 2.501, 3.138], [-3.106, 0.602, 3.138], [0.0, 2.501, 3.138], [0.0, 0.602, 3.138], [-6.212, 2.501, 3.138], [-6.212, 0.602, 3.138], [0.0, 0.014, 4.931], [0.0, 3.089, 4.931], [-6.212, 0.014, 4.931], [-6.212, 3.089, 4.931], [-3.106, 0.014, 4.931], [-3.106, 3.089, 4.931], [-1.553, 2.503, 5.823], [-1.554, 0.604, 5.836], [-7.763, 2.501, 5.822], [-7.764, 0.602, 5.834], [-4.66, 2.502, 5.821], [-4.66, 0.604, 5.835], [-7.761, 4.978, 7.606], [-4.662, 4.984, 7.608], [-1.55, 4.987, 7.61], [-7.758, 3.083, 7.632], [-4.662, 3.089, 7.633], [-1.552, 3.09, 7.638], [-9.312, 0.596, 8.52], [-3.11, 0.613, 8.52], [-6.213, 0.592, 8.53], [-3.111, 2.51, 8.513], [-9.309, 2.493, 8.515], [-6.21, 2.491, 8.527], [-9.295, 4.957, 10.269], [-3.121, 5.002, 10.272], [-6.207, 4.949, 10.28], [-9.297, 3.078, 10.328], [-3.129, 3.105, 10.34], [-6.192, 3.059, 10.349], [-1.542, 0.623, 11.241], [-1.573, 2.578, 11.253], [-7.772, 0.584, 11.299], [-4.679, 0.521, 11.302], [-7.736, 2.555, 11.328], [-4.642, 2.445, 11.341], [-0.183, 0.807, 13.038], [-6.34, 0.244, 13.169], [-3.198, 4.756, 13.162], [-2.859, 2.275, 13.564], [-0.75, 3.328, 13.612], [-5.318, 2.857, 13.623], [-7.684, 2.76, 13.763], [-1.909, 0.839, 15.401], [-4.436, 4.648, 15.497], [-6.644, 1.057, 15.559], [-9.112, 2.044, 15.615], [-1.948, 3.308, 15.659], [-6.523, 3.551, 15.695], [-4.226, 2.127, 15.762], [-8.867, 4.532, 15.788], [-0.499, 0.95, 17.807], [-5.138, 3.466, 17.843], [-0.504, 3.309, 17.834], [-5.155, 0.853, 17.814], [-7.253, 4.67, 17.838], [-2.614, 2.138, 17.829], [-2.787, 4.637, 17.777], [-7.451, 2.177, 17.849], [-4.417, 4.642, 19.985], [-9.096, 2.152, 19.988], [-1.918, 0.961, 19.975], [-6.571, 3.459, 20.0], [-1.926, 3.35, 19.986], [-6.572, 0.862, 19.996], [-8.937, 4.64, 19.988], [-4.272, 2.152, 19.988], [-0.497, 0.968, 22.152], [-5.144, 3.451, 22.158], [-0.498, 3.343, 22.155], [-5.146, 0.86, 22.158], [-7.297, 4.643, 22.152], [-2.642, 2.154, 22.158], [-2.79, 4.641, 22.168], [-7.454, 2.156, 22.164], [-4.434, 4.641, 24.325], [-9.136, 2.154, 24.324], [-1.917, 0.973, 24.335], [-6.554, 3.47, 24.298], [-1.918, 3.338, 24.336], [-6.556, 0.844, 24.298], [-8.951, 4.641, 24.321], [-4.262, 2.154, 24.35]]}, "structure_relaxed_in_r2scan": {"lattice_angstrom": [[0.0, 4.974, 0.0], [-9.318, 0.0, 0.0], [-3.545, -0.669, 42.355]], "species": ["Zr", "Zr", "Ni", "Ni", "Ni", "Ni", "Ni", "Ni", "Ni", "Ni", "Ni", "Ni", "Ni", "Ni", "Zr", "Zr", "Ni", "Zr", "Al", "Al", "N", "N", "N", "Al", "N", "N", "Al", "Al", "Al", "N", "Al", "Al", "N", "N", "N", "N", "N", "Al", "Al", "Al", "Al", "N", "Al", "N", "Al", "N", "Al", "N", "Al", "N", "Al", "N", "Al", "N", "Al", "N", "Al", "N", "Al", "N", "Al", "N", "Al", "N", "Al", "N", "Al", "N", "Al", "N", "Al", "N", "Al", "N", "Al", "N", "Al", "N", "Al", "N", "Al", "N", "Al", "N", "Al", "N", "Al", "N", "Al", "N", "Al", "N", "Al", "N", "Al", "N", "Al", "N", "Al", "N", "Al", "Al", "Al", "N", "N", "N", "N", "N", "N", "Al", "Al", "Al", "Al", "Al", "Al", "N", "N", "N", "N", "Al", "N", "N", "Al", "Al", "Zr", "Zr", "Zr", "Ni", "Ni", "Ni", "Ni", "Ni", "Ni", "Ni", "Ni", "Ni", "Ni", "Zr", "Zr", "Ni", "Ni", "Ni", "Ni", "Ni", "Ni", "Zr", "Zr", "Ni", "Ni", "Ni", "Ni", "Ni", "Ni", "Zr", "Zr", "Ni", "Ni", "Ni", "Ni", "Ni", "Ni", "Zr", "Zr", "Ni", "Ni", "Ni", "Ni", "Ni", "Ni", "Zr", "Zr"], "cartesian_positions_angstrom": [[-3.892, 2.826, -16.017], [-8.596, 0.332, -15.927], [-3.787, 0.341, -15.922], [-1.576, 1.542, -15.844], [-1.574, 4.104, -15.84], [-6.188, 4.042, -15.832], [-6.192, 1.591, -15.824], [-8.333, 2.814, -15.776], [-3.057, 4.136, -13.912], [-3.053, 1.542, -13.9], [-5.285, 0.331, -13.832], [-7.665, 4.153, -13.812], [-7.677, 1.473, -13.776], [-0.817, 0.352, -13.712], [-0.59, 2.833, -13.35], [-5.55, 2.815, -13.194], [-3.095, 2.867, -12.006], [-3.093, 0.359, -11.537], [-9.288, 5.013, -11.356], [-6.234, 5.028, -11.336], [-0.014, 3.109, -11.24], [-6.201, 3.118, -11.192], [-7.763, 0.614, -10.388], [-7.779, 2.504, -10.388], [-1.443, 0.616, -10.268], [-4.755, 0.622, -10.271], [-1.514, 2.525, -10.279], [-4.666, 2.533, -10.264], [-7.765, 4.988, -8.577], [-7.767, 3.084, -8.56], [-1.535, 4.985, -8.507], [-4.672, 4.989, -8.504], [-1.548, 3.094, -8.491], [-4.656, 3.098, -8.484], [-3.103, 0.604, -7.624], [-9.297, 0.601, -7.622], [-6.229, 0.602, -7.624], [-9.299, 2.498, -7.628], [-6.23, 2.499, -7.631], [-3.1, 2.501, -7.61], [-6.218, 0.014, -5.835], [-6.215, 3.088, -5.83], [-3.106, 0.015, -5.83], [-3.105, 3.091, -5.819], [0.006, 0.014, -5.834], [0.003, 3.087, -5.828], [-7.765, 2.501, -4.931], [-7.765, 0.602, -4.931], [-4.659, 2.501, -4.931], [-4.659, 0.602, -4.931], [-1.553, 2.501, -4.931], [-1.553, 0.602, -4.931], [-4.659, 0.014, -3.138], [-4.659, 3.089, -3.138], [-1.553, 0.014, -3.138], [-1.553, 3.089, -3.138], [-7.765, 0.014, -3.138], [-7.765, 3.089, -3.138], [-6.212, 2.501, -2.242], [-6.212, 0.602, -2.242], [-3.106, 2.501, -2.242], [-3.106, 0.602, -2.242], [0.0, 2.501, -2.242], [0.0, 0.602, -2.242], [-3.106, 0.014, -0.448], [-3.106, 3.089, -0.448], [0.0, 0.014, -0.448], [0.0, 3.089, -0.448], [-6.212, 0.014, -0.448], [-6.212, 3.089, -0.448], [-4.659, 2.501, 0.448], [-4.659, 0.602, 0.448], [-1.553, 2.501, 0.448], [-1.553, 0.602, 0.448], [-7.765, 2.501, 0.448], [-7.765, 0.602, 0.448], [-1.553, 0.014, 2.242], [-1.553, 3.089, 2.242], [-7.765, 0.014, 2.242], [-7.765, 3.089, 2.242], [-4.659, 0.014, 2.242], [-4.659, 3.089, 2.242], [-3.106, 2.501, 3.138], [-3.106, 0.602, 3.138], [0.0, 2.501, 3.138], [0.0, 0.602, 3.138], [-6.212, 2.501, 3.138], [-6.212, 0.602, 3.138], [0.0, 0.014, 4.931], [0.0, 3.089, 4.931], [-6.212, 0.014, 4.931], [-6.212, 3.089, 4.931], [-3.106, 0.014, 4.931], [-3.106, 3.089, 4.931], [-1.552, 2.503, 5.832], [-1.552, 0.603, 5.829], [-7.763, 2.5, 5.834], [-7.763, 0.6, 5.83], [-4.66, 2.502, 5.828], [-4.66, 0.603, 5.827], [-7.757, 4.979, 7.62], [-4.662, 4.986, 7.616], [-1.547, 4.988, 7.621], [-7.757, 3.082, 7.63], [-4.663, 3.09, 7.619], [-1.547, 3.09, 7.629], [-9.307, 0.596, 8.512], [-3.11, 0.618, 8.504], [-6.208, 0.596, 8.529], [-3.11, 2.515, 8.519], [-9.309, 2.493, 8.539], [-6.205, 2.496, 8.544], [-9.296, 4.958, 10.286], [-3.112, 5.015, 10.278], [-6.195, 4.959, 10.305], [-9.302, 3.08, 10.327], [-3.134, 3.122, 10.301], [-6.186, 3.071, 10.335], [-1.536, 0.636, 11.198], [-1.606, 2.602, 11.268], [-7.77, 0.585, 11.288], [-4.663, 0.54, 11.302], [-7.722, 2.556, 11.329], [-4.626, 2.471, 11.364], [-0.231, 0.894, 13.033], [-6.432, 0.238, 13.218], [-3.262, 4.863, 13.205], [-2.819, 2.381, 13.529], [-0.755, 3.443, 13.628], [-5.338, 2.923, 13.622], [-7.715, 2.768, 13.755], [-1.92, 0.855, 15.423], [-4.509, 4.638, 15.529], [-6.656, 1.041, 15.604], [-9.099, 2.072, 15.646], [-1.952, 3.322, 15.683], [-6.568, 3.512, 15.733], [-4.22, 2.111, 15.718], [-8.885, 4.566, 15.779], [-0.519, 0.943, 17.83], [-5.151, 3.442, 17.833], [-0.518, 3.322, 17.844], [-5.175, 0.855, 17.81], [-7.276, 4.66, 17.851], [-2.625, 2.129, 17.812], [-2.824, 4.629, 17.775], [-7.496, 2.169, 17.875], [-4.431, 4.636, 19.98], [-9.117, 2.15, 20.004], [-1.928, 0.948, 19.976], [-6.569, 3.451, 20.001], [-1.931, 3.346, 19.984], [-6.572, 0.859, 19.998], [-8.93, 4.638, 19.998], [-4.261, 2.148, 19.986], [-0.511, 0.96, 22.156], [-5.155, 3.442, 22.153], [-0.511, 3.342, 22.156], [-5.155, 0.862, 22.154], [-7.293, 4.639, 22.141], [-2.645, 2.149, 22.153], [-2.816, 4.636, 22.159], [-7.482, 2.152, 22.156], [-4.438, 4.639, 24.316], [-9.132, 2.15, 24.326], [-1.917, 0.958, 24.328], [-6.558, 3.457, 24.284], [-1.917, 3.341, 24.329], [-6.559, 0.851, 24.284], [-8.926, 4.638, 24.312], [-4.249, 2.152, 24.355]]}}, {"contact_face": "(10-10)", "contact_strains_percent": [-3.0, -5.6], "area_angstrom2": 61.8, "formula": "Al72N74Ni40Zr18", "electron_barrier_eV": 3.1, "hole_barrier_eV": 2.51, "interface_energy_J_per_m2": 1.37, "k_mesh": [6, 2, 1], "largest_force_eV_per_angstrom": 0.1, "relaxation_settled": true, "thickest_mixed_layer_angstrom": 0.1, "contact_atoms": 58, "contact_atoms_over_3.6_angstrom_from_the_semiconductors": 36, "structure_from_the_learned_potential": {"lattice_angstrom": [[0.0, 4.974, 0.0], [-12.424, 0.0, 0.0], [5.711, 0.006, 37.726]], "species": ["Ni", "Ni", "Ni", "Ni", "Ni", "Ni", "Ni", "Ni", "Ni", "Zr", "Zr", "Zr", "Ni", "Ni", "Zr", "Zr", "N", "Zr", "N", "Al", "Al", "Al", "Al", "N", "N", "N", "N", "N", "Al", "Al", "N", "Al", "N", "Al", "Al", "Al", "N", "N", "Al", "N", "Al", "N", "N", "N", "Al", "N", "Al", "N", "Al", "Al", "Al", "N", "Al", "N", "Al", "N", "Al", "N", "Al", "N", "Al", "N", "Al", "N", "Al", "N", "Al", "N", "Al", "N", "Al", "N", "Al", "N", "Al", "N", "Al", "N", "Al", "N", "Al", "N", "Al", "N", "Al", "N", "Al", "N", "Al", "N", "Al", "N", "Al", "N", "Al", "N", "Al", "N", "Al", "N", "Al", "N", "Al", "N", "Al", "N", "Al", "N", "Al", "N", "Al", "N", "Al", "N", "Al", "N", "Al", "N", "Al", "N", "Al", "N", "Al", "N", "Al", "N", "Al", "N", "Al", "N", "Al", "Al", "N", "Al", "N", "Al", "N", "N", "N", "Al", "N", "Al", "N", "N", "Al", "Al", "Al", "N", "Al", "N", "Al", "Al", "N", "N", "N", "N", "N", "Al", "Al", "Al", "Al", "N", "Zr", "N", "Zr", "Zr", "Ni", "Ni", "Zr", "Zr", "Zr", "Ni", "Ni", "Ni", "Ni", "Ni", "Ni", "Ni", "Ni", "Ni", "Ni", "Ni", "Ni", "Ni", "Ni", "Ni", "Ni", "Ni", "Ni", "Zr", "Zr", "Zr", "Zr", "Zr", "Zr", "Ni", "Ni", "Ni", "Ni", "Ni", "Ni", "Ni", "Ni", "Ni"], "cartesian_positions_angstrom": [[-6.452, 1.617, -15.949], [-6.452, 3.918, -15.903], [-2.349, 1.6, -15.708], [-2.352, 4.011, -15.694], [-10.524, 1.604, -15.612], [-10.521, 4.019, -15.599], [-0.229, 2.811, -15.062], [-4.404, 2.78, -15.041], [-8.47, 2.782, -14.974], [-0.227, 0.324, -14.754], [-4.701, 0.287, -14.595], [-8.181, 0.29, -14.532], [-2.452, 0.356, -13.588], [-10.474, 0.374, -13.447], [-6.4, 2.662, -13.327], [-2.292, 2.83, -13.198], [-6.385, 0.503, -13.121], [-10.646, 2.861, -13.013], [-12.356, 3.069, -11.291], [-3.038, 5.011, -11.268], [-6.249, 5.024, -11.278], [-12.354, 4.978, -11.24], [-9.434, 5.005, -11.227], [-6.24, 3.106, -11.242], [-9.427, 3.085, -11.19], [-3.031, 3.082, -11.199], [-4.65, 0.603, -10.409], [-7.822, 0.605, -10.383], [-4.636, 2.509, -10.373], [-7.829, 2.509, -10.349], [-1.491, 0.6, -10.324], [-1.476, 2.492, -10.289], [-10.903, 0.611, -10.205], [-10.905, 2.484, -10.176], [-4.657, 4.987, -8.569], [-7.781, 4.988, -8.548], [-4.656, 3.084, -8.576], [-7.78, 3.086, -8.557], [-1.537, 4.982, -8.511], [-1.529, 3.084, -8.519], [-10.88, 4.978, -8.437], [-10.882, 3.091, -8.44], [-6.213, 0.598, -7.67], [-3.111, 0.598, -7.656], [-6.212, 2.504, -7.655], [-9.306, 0.602, -7.611], [-3.111, 2.501, -7.641], [-0.013, 0.602, -7.586], [-9.303, 2.496, -7.597], [-0.011, 2.491, -7.57], [-6.211, 0.018, -5.846], [-6.212, 3.086, -5.856], [-3.107, 0.016, -5.838], [-3.106, 3.086, -5.849], [-0.004, 0.01, -5.8], [-0.003, 3.092, -5.808], [-9.312, 0.013, -5.814], [-9.314, 3.09, -5.823], [-7.765, 2.501, -4.931], [-7.765, 0.602, -4.931], [-4.659, 2.501, -4.931], [-4.659, 0.602, -4.931], [-1.553, 2.501, -4.931], [-1.553, 0.602, -4.931], [-10.871, 2.501, -4.931], [-10.871, 0.602, -4.931], [-4.659, 0.014, -3.138], [-4.659, 3.089, -3.138], [-1.553, 0.014, -3.138], [-1.553, 3.089, -3.138], [-10.871, 0.014, -3.138], [-10.871, 3.089, -3.138], [-7.765, 0.014, -3.138], [-7.765, 3.089, -3.138], [-6.212, 2.501, -2.242], [-6.212, 0.602, -2.242], [-3.106, 2.501, -2.242], [-3.106, 0.602, -2.242], [0.0, 2.501, -2.242], [0.0, 0.602, -2.242], [-9.318, 2.501, -2.242], [-9.318, 0.602, -2.242], [-3.106, 0.014, -0.448], [-3.106, 3.089, -0.448], [0.0, 0.014, -0.448], [0.0, 3.089, -0.448], [-9.318, 0.014, -0.448], [-9.318, 3.089, -0.448], [-6.212, 0.014, -0.448], [-6.212, 3.089, -0.448], [-4.659, 2.501, 0.448], [-4.659, 0.602, 0.448], [-1.553, 2.501, 0.448], [-1.553, 0.602, 0.448], [-10.871, 2.501, 0.448], [-10.871, 0.602, 0.448], [-7.765, 2.501, 0.448], [-7.765, 0.602, 0.448], [-1.553, 0.014, 2.242], [-1.553, 3.089, 2.242], [-10.871, 0.014, 2.242], [-10.871, 3.089, 2.242], [-7.765, 0.014, 2.242], [-7.765, 3.089, 2.242], [-4.659, 0.014, 2.242], [-4.659, 3.089, 2.242], [-3.106, 2.501, 3.138], [-3.106, 0.602, 3.138], [0.0, 2.501, 3.138], [0.0, 0.602, 3.138], [-9.318, 2.501, 3.138], [-9.318, 0.602, 3.138], [-6.212, 2.501, 3.138], [-6.212, 0.602, 3.138], [0.0, 0.014, 4.931], [0.0, 3.089, 4.931], [-9.318, 0.014, 4.931], [-9.318, 3.089, 4.931], [-6.212, 0.014, 4.931], [-6.212, 3.089, 4.931], [-3.106, 0.014, 4.931], [-3.106, 3.089, 4.931], [-1.548, 2.501, 5.814], [-1.549, 0.605, 5.823], [-10.87, 2.505, 5.846], [-10.871, 0.6, 5.856], [-7.766, 2.504, 5.838], [-7.766, 0.601, 5.849], [-4.662, 2.498, 5.8], [-4.662, 0.606, 5.807], [-4.668, 4.98, 7.57], [-1.536, 4.985, 7.598], [-4.669, 3.09, 7.586], [-7.768, 4.99, 7.64], [-1.539, 3.09, 7.612], [-10.869, 4.993, 7.654], [-7.767, 3.087, 7.655], [-10.869, 3.087, 7.669], [-3.115, 0.606, 8.442], [-3.113, 2.493, 8.439], [-6.187, 0.6, 8.517], [-6.193, 2.497, 8.509], [-0.013, 0.602, 8.557], [-9.313, 0.6, 8.576], [-0.013, 2.504, 8.547], [-9.313, 2.503, 8.568], [-3.139, 4.971, 10.179], [-3.135, 3.098, 10.207], [-6.132, 4.981, 10.286], [-6.147, 3.09, 10.321], [-0.06, 4.999, 10.348], [-9.291, 5.0, 10.373], [-0.053, 3.095, 10.382], [-9.305, 3.094, 10.407], [-7.685, 0.6, 11.196], [-1.658, 0.601, 11.187], [-10.896, 0.624, 11.242], [-1.662, 2.522, 11.227], [-10.904, 2.542, 11.278], [-4.589, 2.493, 11.24], [-7.694, 2.528, 11.266], [-4.59, 0.586, 11.292], [-2.865, 0.38, 13.014], [-11.036, 3.001, 13.119], [-6.928, 0.349, 13.19], [-11.052, 0.178, 13.326], [-2.691, 2.866, 13.446], [-7.094, 2.847, 13.584], [-0.402, 2.782, 14.535], [-9.348, 2.779, 14.594], [-4.865, 2.815, 14.748], [-0.685, 0.3, 15.003], [-9.041, 0.298, 15.023], [-4.872, 0.328, 15.055], [-2.739, 1.534, 15.598], [-2.743, 4.095, 15.61], [-6.993, 1.53, 15.689], [-6.991, 4.087, 15.705], [-11.09, 1.432, 15.903], [-11.091, 4.11, 15.95], [-0.767, 4.062, 17.137], [-4.888, 4.112, 17.113], [-8.986, 4.084, 17.166], [-0.757, 1.536, 17.133], [-4.89, 1.516, 17.114], [-8.991, 1.515, 17.158], [-2.83, 0.325, 17.723], [-6.933, 0.324, 17.822], [-11.079, 0.311, 18.051], [-2.889, 2.808, 18.118], [-6.908, 2.809, 18.173], [-11.038, 2.793, 18.202], [-0.829, 0.307, 19.502], [-4.86, 0.324, 19.582], [-8.944, 0.321, 19.602], [-0.771, 2.799, 19.681], [-4.869, 2.814, 19.98], [-8.995, 2.81, 19.912], [-2.833, 3.998, 20.622], [-6.915, 4.007, 20.605], [-11.09, 4.017, 20.551], [-2.84, 1.603, 20.614], [-6.915, 1.62, 20.607], [-11.082, 1.575, 20.548]]}, "structure_relaxed_in_r2scan": {"lattice_angstrom": [[0.0, 4.974, 0.0], [-12.424, 0.0, 0.0], [5.747, 0.01, 37.726]], "species": ["Ni", "Ni", "Ni", "Ni", "Ni", "Ni", "Ni", "Ni", "Ni", "Zr", "Zr", "Zr", "Ni", "Ni", "Zr", "Zr", "N", "Zr", "N", "Al", "Al", "Al", "Al", "N", "N", "N", "N", "N", "Al", "Al", "N", "Al", "N", "Al", "Al", "Al", "N", "N", "Al", "N", "Al", "N", "N", "N", "Al", "N", "Al", "N", "Al", "Al", "Al", "N", "Al", "N", "Al", "N", "Al", "N", "Al", "N", "Al", "N", "Al", "N", "Al", "N", "Al", "N", "Al", "N", "Al", "N", "Al", "N", "Al", "N", "Al", "N", "Al", "N", "Al", "N", "Al", "N", "Al", "N", "Al", "N", "Al", "N", "Al", "N", "Al", "N", "Al", "N", "Al", "N", "Al", "N", "Al", "N", "Al", "N", "Al", "N", "Al", "N", "Al", "N", "Al", "N", "Al", "N", "Al", "N", "Al", "N", "Al", "N", "Al", "N", "Al", "N", "Al", "N", "Al", "N", "Al", "N", "Al", "Al", "N", "Al", "N", "Al", "N", "N", "N", "Al", "N", "Al", "N", "N", "Al", "Al", "Al", "N", "Al", "N", "Al", "Al", "N", "N", "N", "N", "N", "Al", "Al", "Al", "Al", "N", "Zr", "N", "Zr", "Zr", "Ni", "Ni", "Zr", "Zr", "Zr", "Ni", "Ni", "Ni", "Ni", "Ni", "Ni", "Ni", "Ni", "Ni", "Ni", "Ni", "Ni", "Ni", "Ni", "Ni", "Ni", "Ni", "Ni", "Zr", "Zr", "Zr", "Zr", "Zr", "Zr", "Ni", "Ni", "Ni", "Ni", "Ni", "Ni", "Ni", "Ni", "Ni"], "cartesian_positions_angstrom": [[-6.544, 1.607, -15.946], [-6.544, 3.896, -15.897], [-2.414, 1.6, -15.738], [-2.417, 3.993, -15.73], [-10.615, 1.604, -15.621], [-10.615, 3.991, -15.612], [-0.326, 2.798, -15.072], [-4.496, 2.761, -15.054], [-8.536, 2.766, -14.996], [-0.298, 0.309, -14.757], [-4.779, 0.264, -14.642], [-8.281, 0.272, -14.524], [-2.567, 0.384, -13.616], [-10.552, 0.401, -13.395], [-6.459, 2.634, -13.301], [-2.482, 2.858, -13.274], [-6.444, 0.516, -13.102], [-10.741, 2.892, -12.99], [-12.31, 3.091, -11.233], [-3.03, 5.024, -11.269], [-6.246, 5.022, -11.271], [-12.309, 4.992, -11.258], [-9.415, 5.002, -11.213], [-6.236, 3.113, -11.233], [-9.41, 3.096, -11.165], [-3.023, 3.098, -11.196], [-4.647, 0.611, -10.401], [-7.804, 0.612, -10.359], [-4.628, 2.515, -10.388], [-7.825, 2.513, -10.349], [-1.464, 0.609, -10.341], [-1.45, 2.504, -10.33], [-10.878, 0.622, -10.18], [-10.874, 2.489, -10.164], [-4.65, 4.992, -8.581], [-7.772, 4.991, -8.55], [-4.65, 3.089, -8.572], [-7.769, 3.09, -8.54], [-1.522, 4.988, -8.541], [-1.522, 3.088, -8.528], [-10.87, 4.984, -8.438], [-10.869, 3.098, -8.416], [-6.202, 0.601, -7.661], [-3.099, 0.6, -7.661], [-6.201, 2.506, -7.659], [-9.294, 0.605, -7.598], [-3.099, 2.505, -7.658], [-0.009, 0.605, -7.583], [-9.294, 2.499, -7.594], [-0.008, 2.496, -7.58], [-6.21, 0.017, -5.851], [-6.21, 3.086, -5.848], [-3.106, 0.017, -5.851], [-3.106, 3.086, -5.848], [-0.005, 0.011, -5.809], [-0.004, 3.092, -5.802], [-9.311, 0.013, -5.816], [-9.312, 3.092, -5.81], [-7.765, 2.501, -4.931], [-7.765, 0.602, -4.931], [-4.659, 2.501, -4.931], [-4.659, 0.602, -4.931], [-1.553, 2.501, -4.931], [-1.553, 0.602, -4.931], [-10.871, 2.501, -4.931], [-10.871, 0.602, -4.931], [-4.659, 0.014, -3.138], [-4.659, 3.089, -3.138], [-1.553, 0.014, -3.138], [-1.553, 3.089, -3.138], [-10.871, 0.014, -3.138], [-10.871, 3.089, -3.138], [-7.765, 0.014, -3.138], [-7.765, 3.089, -3.138], [-6.212, 2.501, -2.242], [-6.212, 0.602, -2.242], [-3.106, 2.501, -2.242], [-3.106, 0.602, -2.242], [0.0, 2.501, -2.242], [0.0, 0.602, -2.242], [-9.318, 2.501, -2.242], [-9.318, 0.602, -2.242], [-3.106, 0.014, -0.448], [-3.106, 3.089, -0.448], [0.0, 0.014, -0.448], [0.0, 3.089, -0.448], [-9.318, 0.014, -0.448], [-9.318, 3.089, -0.448], [-6.212, 0.014, -0.448], [-6.212, 3.089, -0.448], [-4.659, 2.501, 0.448], [-4.659, 0.602, 0.448], [-1.553, 2.501, 0.448], [-1.553, 0.602, 0.448], [-10.871, 2.501, 0.448], [-10.871, 0.602, 0.448], [-7.765, 2.501, 0.448], [-7.765, 0.602, 0.448], [-1.553, 0.014, 2.242], [-1.553, 3.089, 2.242], [-10.871, 0.014, 2.242], [-10.871, 3.089, 2.242], [-7.765, 0.014, 2.242], [-7.765, 3.089, 2.242], [-4.659, 0.014, 2.242], [-4.659, 3.089, 2.242], [-3.106, 2.501, 3.138], [-3.106, 0.602, 3.138], [0.0, 2.501, 3.138], [0.0, 0.602, 3.138], [-9.318, 2.501, 3.138], [-9.318, 0.602, 3.138], [-6.212, 2.501, 3.138], [-6.212, 0.602, 3.138], [0.0, 0.014, 4.931], [0.0, 3.089, 4.931], [-9.318, 0.014, 4.931], [-9.318, 3.089, 4.931], [-6.212, 0.014, 4.931], [-6.212, 3.089, 4.931], [-3.106, 0.014, 4.931], [-3.106, 3.089, 4.931], [-1.546, 2.5, 5.816], [-1.547, 0.605, 5.81], [-10.868, 2.504, 5.852], [-10.869, 0.6, 5.848], [-7.764, 2.504, 5.851], [-7.764, 0.6, 5.847], [-4.663, 2.498, 5.809], [-4.662, 0.606, 5.801], [-4.664, 4.984, 7.579], [-1.526, 4.987, 7.595], [-4.664, 3.093, 7.582], [-7.754, 4.993, 7.658], [-1.526, 3.093, 7.598], [-10.856, 4.994, 7.659], [-7.754, 3.089, 7.66], [-10.856, 3.089, 7.661], [-3.102, 0.613, 8.416], [-3.102, 2.498, 8.438], [-6.177, 0.604, 8.527], [-6.177, 2.503, 8.54], [0.0, 0.605, 8.539], [-9.304, 0.604, 8.573], [-0.002, 2.506, 8.549], [-9.303, 2.507, 8.582], [-3.106, 4.978, 10.164], [-3.108, 3.111, 10.18], [-6.103, 4.994, 10.328], [-6.117, 3.099, 10.339], [-0.051, 5.002, 10.348], [-9.276, 5.005, 10.391], [-0.029, 3.101, 10.359], [-9.295, 3.1, 10.403], [-7.672, 0.615, 11.201], [-1.638, 0.612, 11.159], [-10.887, 0.631, 11.232], [-1.641, 2.518, 11.21], [-10.894, 2.539, 11.27], [-4.54, 2.509, 11.262], [-7.678, 2.54, 11.274], [-4.541, 0.608, 11.236], [-2.943, 0.408, 12.986], [-11.071, 3.01, 13.101], [-7.088, 0.377, 13.272], [-11.093, 0.154, 13.302], [-2.755, 2.891, 13.386], [-7.19, 2.877, 13.626], [-0.49, 2.768, 14.542], [-9.408, 2.757, 14.629], [-4.916, 2.803, 14.753], [-0.73, 0.288, 15.013], [-9.106, 0.281, 15.043], [-4.945, 0.319, 15.071], [-2.81, 1.513, 15.597], [-2.811, 4.097, 15.605], [-7.031, 1.517, 15.745], [-7.03, 4.092, 15.754], [-11.147, 1.415, 15.893], [-11.146, 4.106, 15.942], [-0.813, 4.052, 17.133], [-4.933, 4.091, 17.15], [-9.047, 4.071, 17.183], [-0.804, 1.518, 17.127], [-4.935, 1.509, 17.149], [-9.052, 1.495, 17.175], [-2.868, 0.311, 17.735], [-6.984, 0.311, 17.893], [-11.136, 0.298, 18.047], [-2.901, 2.796, 18.113], [-6.981, 2.797, 18.177], [-11.11, 2.779, 18.188], [-0.853, 0.294, 19.504], [-4.89, 0.311, 19.587], [-9.035, 0.308, 19.604], [-0.815, 2.787, 19.678], [-4.91, 2.799, 19.937], [-9.052, 2.798, 19.877], [-2.874, 3.988, 20.608], [-6.962, 4.003, 20.574], [-11.148, 3.994, 20.547], [-2.88, 1.588, 20.597], [-6.963, 1.6, 20.574], [-11.14, 1.571, 20.545]]}}], "notes_on_the_results": {"notes": ["the search could add or remove atoms at the chemical potentials given, as if from a reservoir, and the interface energy includes what that gained; had the two crystals been their only source, with pure elements left over, the same cells would give 2.09 J/m², or less if those elements reacted in turn"]}, "run_times": ["structure search with the learned potential PET-MAD, 3 runs (171 to 232 atoms): 761 to 1,372 s each on 16 vCPUs (AMD EPYC).", "r²SCAN relaxation in our DFT code, 3 runs (171 to 232 atoms): 354 to 753 s each on 16 vCPUs (AMD EPYC, Intel Xeon).", "r²SCAN single point in our DFT code (232 atoms): 1,563 s on 16 vCPUs (AMD EPYC).", "r²SCAN single point in our DFT code, 2 runs (171 to 204 atoms): 149 to 258 s each on 16 vCPUs (AMD EPYC, Intel Xeon)."]}